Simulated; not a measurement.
{"formula": "Zr2Co2Ga", "space_group": "Immm", "property": "magnetic ordering temperature, exchange couplings and magnons", "method": {"name": "r²SCAN linear response, with a classical Monte Carlo", "program": "The DFT code and UppASD 6.0.2"}, "notes": ["The spins are turned slightly, with all the electrons free to relax, and the energy is mapped on E = −Σ J e·e over pairs of unit vectors, so a positive J favours parallel spins.", "The Curie–Weiss temperature is much rougher than an ordering temperature, and can have the wrong sign where couplings compete.", "A coupling's neighbours are the number of such pairs that an atom of its first site has, on average.", "The remaining notes are on the crystal's structure and ground state.", "r²SCAN puts the magnetic metals Cr, Fe and Co too low in energy beside many of their compounds, so one that has been made can seem unstable, most of all where that element is among its competing phases.", "r²SCAN can give a metal moments that are too large, or that the real one lacks, and can choose the wrong order."], "caution": "Some of these results are doubtful; see the notes after them.", "values": {"curie_temperature_K": 217, "mean_field_temperature_K": 451, "curie_weiss_temperature_K": 451, "model_keeps_the_order": true, "magnon_bandwidth_meV": 561, "spin_wave_stiffness_meV_Å2": 540, "exchange_stiffness_pJ_per_m": 4.2, "mean_spins_with_what_they_induce_μB": {"Co": 0.77}, "chief_couplings": [{"pair": "Co–Co", "distance_Å": 2.24, "neighbours": 1, "J_meV": 80.7}, {"pair": "Co–Co", "distance_Å": 2.9, "neighbours": 1, "J_meV": 8.2}, {"pair": "Co–Co", "distance_Å": 4.05, "neighbours": 2, "J_meV": 3.4}, {"pair": "Co–Co", "distance_Å": 4.35, "neighbours": 4, "J_meV": 1.3}, {"pair": "Co–Co", "distance_Å": 4.98, "neighbours": 2, "J_meV": 2.8}, {"pair": "Co–Co", "distance_Å": 5.04, "neighbours": 8, "J_meV": 0.8}]}, "structure": {"cell": {"a": 4.052, "b": 5.136, "c": 7.68}, "sites": [["Zr", "4i", 0, 0, 0.2919], ["Co", "4g", 0, 0.2823, 0], ["Ga", "2b", 0, 0.5, 0.5]], "relaxed_in": "r²SCAN", "starting_structure": "a calculated one from the Alexandria database"}, "ground_state": {"method": "r²SCAN", "program": "dft", "energy_above_hull_meV_per_atom": 52, "magnetic_order": "ferromagnetic"}, "notes_on_the_results": {"notes": ["In this calculation it is a metal. The moment on Zr (0.19 μB) counts as induced, and not as a spin. Induced moments are by Hirshfeld's partitioning.", "All of one atom's couplings add up to: Co +117 meV. The model fades them out between 12 and 24 Å, and each sum is of the faded ones, though the chief couplings are given whole.", "In the model this order is stable against every small turn, so no spiral, canting or other order lies lower.", "Moments this small change their size as they turn, which the model leaves out, so the temperatures may be wrong by a factor of two or more.", "The magnons are from linear spin-wave theory without anisotropy. Their stiffness is the geometric mean of three principal values that run from 270 to 880 meV Å². The higher magnons would be broadened by the electrons' spin flips. The model holds these small moments at a fixed size, so its magnons may be far off.", "The response is on a k-mesh of 1,440 points, with a smearing of 0.1 eV.", "A metal's distant couplings converge slowly. In our test on 142 metals of up to 16 atoms, by the force theorem, a k-mesh 1.5 times as fine, with the couplings faded out by 36 Å, changed the mean-field temperature by a median 1%. It changed those stiffnesses and magnon speeds that we would give as values by a median 3%, and one in ten by over 14%, and it reversed the order's stability against small turns in 9 of the metals.", "The remaining notes are on the crystal's structure and ground state.", "Learned potentials relaxed some other structures of this formula and put them higher, and DFT didn't calculate them, so one may still be lower."]}, "run_times": {"this_property": ["r²SCAN single point (5 atoms, 192 k-points, spin-polarised, light settings): 7 s on 4 vCPUs (AMD EPYC).", "r²SCAN single point with exchange couplings (5 atoms, 1,440 k-points, spin-polarised): 17 min on 4 vCPUs (Intel Xeon).", "UppASD, classical Heisenberg Monte Carlo temperature scan with the model's ground state and spin waves (2 spins and 1,470 couplings per cell, supercells of some thousands of spins): 5.1 min on 4 vCPUs (Intel Xeon).", "Together these used 90 vCPU-minutes."]}}